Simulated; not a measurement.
{"formula": "Ta2Fe3Ge", "space_group": "P6_3/mmc", "property": "band gap", "method": {"name": "HSE06, without phonons or spin–orbit coupling", "program": "dft", "known_error": "In our tests HSE06 closed several narrow gaps, of up to 0.3 eV, and an optical one of 0.75 eV. A zero can also be false where the real crystal has a lower symmetry."}, "notes": ["The remaining notes are on the crystal's structure and ground state.", "r²SCAN can give a metal moments that are too large, or that the real one lacks, and can choose the wrong order."], "structure": {"cell": {"a": 4.84, "c": 8.063}, "sites": [["Ta", "4f", "1/3", "2/3", 0.0649], ["Fe", "6h", 0.828, 0.656, 0.25], ["Ge", "2a", 0, 0, 0]], "relaxed_in": "r²SCAN", "starting_structure": "a calculated one, made by putting other elements into a structure from the Materials Project or the Crystallography Open Database and relaxing it with the learned potential PET-OMat"}, "values": {"band_gap_eV": 0.0}, "ground_state": {"method": "r²SCAN", "program": "dft", "energy_above_hull_meV_per_atom": 0, "band_gap_eV": 0.0, "band_gap_with_spin_orbit_eV": 0.0, "magnetic_order": "antiferromagnetic"}, "run_times": {"this_property": ["HSE06 single point with band energies (12 atoms, 144 k-points, bands at 9 k-points, spin-polarised): 3.0 min on 16 vCPUs (AMD EPYC).", "HSE06 single point (12 atoms, 144 k-points, spin-polarised): 87 s on 16 vCPUs (AMD EPYC).", "Together these used 71 vCPU-minutes."]}}